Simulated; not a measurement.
{"formula": "CsRbSnCl6", "space_group": "P312", "property": "effective masses", "method": {"name": "r²SCAN+rVV10 without spin–orbit coupling or phonons, as the bare bands' conductivity masses, averaged over each edge's carriers at 300 K", "program": "The DFT code and BoltzTraP2 26.3.1", "known_error": "We have no test on bands as narrow as its holes', whose masses depend strongly on the functional, and whose real carriers often hop as small polarons, while in our tests the electrons' masses of 12 semiconductors were 8% off HSE06's."}, "notes": ["A carrier's mass is the harmonic mean over directions.", "The distance to the next band is the least at one k-point, among the states within 0.1 eV of the edge.", "A density-of-states mass gives the effective density of states at 300 K, and can lie under the conductivity mass where a band isn't parabolic.", "Coordinates of k are in the reciprocal axes of the conventional cell.", "The remaining notes are on the crystal's structure and ground state.", "The gap of a halide in r²SCAN+rVV10 is typically 25 to 35% too narrow, by our tests."], "structure": {"cell": {"a": 7.746, "c": 6.452}, "sites": [["Cs", "1a", 0, 0, 0], ["Rb", "1d", "1/3", "2/3", 0.5], ["Sn", "1f", "2/3", "1/3", 0.5], ["Cl", "6l", 0.4102, 0.0741, 0.7204]], "relaxed_in": "r²SCAN+rVV10", "starting_structure": "a calculated one from the Alexandria database"}, "values": {"electron_mass_mₑ": 1.3, "electron_masses_by_direction_mₑ": {"in the ab plane": 1.4, "along c": 1.1}, "electron_density_of_states_mass_mₑ": 1.1, "effective_density_of_conduction_states_at_300_K_per_cm3": 3.1e+19, "conduction_bottom_at": "Γ", "distance_to_the_next_conduction_band_eV": 2.9, "hole_mass_mₑ": 29, "hole_masses_by_direction_mₑ": {"in the ab plane": 44, "along c": 17}, "hole_density_of_states_mass_mₑ": 25, "effective_density_of_valence_states_at_300_K_per_cm3": 3.1e+21, "valence_top_at": "near k = (0.55, −0.11, 0.24)", "distance_to_the_next_valence_band_eV": 0.0}, "ground_state": {"method": "r²SCAN+rVV10", "program": "dft", "energy_above_hull_meV_per_atom": 122, "magnetic_order": "none"}, "run_times": {"this_property": ["r²SCAN+rVV10 single point with band energies, 3 runs (9 atoms, 36 k-points): from 8 s (bands at 1 k-point) to 15 s (bands at 32 k-points) on 4 vCPUs (Intel Xeon), summing to 37 s.", "r²SCAN+rVV10 single point with band energies, 3 runs (9 atoms, 36 k-points): from 8 s (bands at 134 k-points) to 18 s (bands at 320 k-points) on 16 vCPUs (Intel Xeon), summing to 38 s.", "BoltzTraP2, band interpolation and Boltzmann transport (9 atoms, 7 bands, 157 irreducible k-points): 6 s on 4 vCPUs (Intel Xeon).", "Together these used 13 vCPU-minutes."]}}